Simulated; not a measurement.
{"formula": "K2ThSeS2", "space_group": "C2/m", "property": "point defect", "of": {"defect": "Se on S's site"}, "method": {"name": "DD-RSH-CAM supercell at one k-point, with the atoms held where r²SCAN+rVV10 left them after a search in PBEsol, and corrected for its size", "program": "VASP 6.6.1, with our DFT code for the band gap and the permittivities, and pydefect 0.10.1 for the correction"}, "notes": ["Charges from +2 to −2 were calculated, in a supercell of 48 atoms whose images lie 11.7 Å apart. There, at one mean-value k-point, away from Γ, VASP relaxed 16 defect structures with PBEsol, and then, with r²SCAN+rVV10, the best at each charge that the defect held. A relaxation stops, often at its first step in the second functional, once it is predicted to gain under 4 meV more in the first or 8 meV in the second, and that gain is counted. One that runs out of steps may have up to 50 meV left. The size correction (after Kumagai and Oba) uses a static permittivity of 7.9 to 12.6 by axis.", "An electron that might trap itself beside it wasn't sought. Only the nearest neighbours are listed, so longer bonds may be left out.", "The remaining notes are on the crystal's structure and ground state.", "The gap in r²SCAN+rVV10 is typically 20 to 30% too narrow, by our tests."], "caution": "Some of these results are doubtful; see the notes after them.", "structure": {"cell": {"a": 7.461, "b": 12.997, "c": 7.827, "beta": 109.2}, "sites": [["K", "2a", 0, 0, 0], ["K", "2d", 0, 0.5, 0.5], ["K", "4g", 0, 0.3378, 0], ["Th", "4h", 0, 0.1721, 0.5], ["Se", "4i", 0.2124, 0, 0.7196], ["S", "8j", 0.2424, 0.1845, 0.291]], "relaxed_in": "r²SCAN+rVV10", "starting_structure": "a calculated one, made by putting other elements into a structure from the Materials Project or the Crystallography Open Database and relaxing it with the learned potential PET-OMat"}, "values": {"host_band_gap_eV": 4.47, "stable_charges": null, "transition_levels": [{"charges": "+2/0", "above_valence_band_eV": null, "below_conduction_band_eV": null}]}, "ground_state": {"method": "r²SCAN+rVV10", "program": "our DFT code", "energy_above_hull_meV_per_atom": 6, "magnetic_order": "none"}, "notes_on_the_results": {"notes": ["VASP then ran DD-RSH-CAM on three of the defect's structures and on the perfect cell, with the atoms held. Those are the states that were stable in r²SCAN or might become so, and the hybrid hasn't tested any other charge. The valence-band top is the perfect cell's highest level, moved by r²SCAN's step from its k-point to the true top, and the gap of 4.5 eV is DD-RSH-CAM's by our DFT code. These values leave out spin–orbit coupling, which narrows the ground state's gap by 0.06 eV. DD-RSH-CAM's share of exact exchange falls from 100% at short range to 24% at long range, which is the inverse of the crystal's electronic permittivity, and is half way between at 0.4 Å. Where a band edge is made of f levels, DD-RSH-CAM's gap can be far too wide. In our tests of CeO₂ and ThO₂, whose f shells are empty, it is 5.0 and 7.3 eV, where HSE06 gives 3.6 and 6.1.", "The study in r²SCAN has these doubts. A hole traps itself beside it by 0.44 eV, and in the perfect crystal by 0.43 eV, so the defect hardly binds it, and the energy and levels at a charge of +1 aren't counted. The hybrid ran only on its structures, so a level beside a charge of +1 isn't settled here either.", "As the Fermi level rises through the gap, the defect's charge seems to go from +2 to 0. (+2/0) isn't settled, and came out 0.87 eV above the valence-band top and 3.60 eV below the conduction-band bottom. It takes more than one electron at once (negative U), and there the charge +1 lies 0.28 eV higher. No negative state was found to be stable in the gap.", "Counting from the valence-band top, the study from r²SCAN+rVV10's energies, in HSE06's gap of 3.7 eV, has (+1/0) at 0.44 eV. That puts (+1/0) 3.23 eV below HSE06's conduction-band bottom. That study's energy at a charge of +1 isn't plain r²SCAN's, whose self-interaction tends to spread a carrier. The trapped hole's energy is taken from its orbital, as calculated in the same structure without that carrier. Not all of that study's levels are settled.", "At a charge of 0, it has 2 Th at 2.91 to 2.94 Å and 4 K at 3.16 to 3.38 Å, where S had 2 Th at 2.79 to 2.81 Å and 4 K at 3.12 to 3.44 Å. At a charge of +2, it has 1 S at 2.29 Å, 2 Th at 2.98 Å and 2 K at 3.27 to 3.29 Å, where S had 2 Th at 2.79 to 2.81 Å and 3 K at 3.12 to 3.39 Å (of which 1 K is now 3.99 Å away), and lies 0.5 Å off the site, and one S atom has moved 0.9 Å towards the defect's site.", "With self-interaction taken out, the study in r²SCAN traps a hole 0.44 eV from the valence-band top, at a charge of +1. Methods can differ by half an eV or more on such a carrier, even on one structure.", "Much of the conduction-band bottom lies on Th, whose 5f levels r²SCAN+rVV10 misplaces, so the defect's levels are less sure than usual."], "on_the_method": {"known_error": "This sort of defect wasn't checked systematically, but donors' levels deeper than 0.1 eV were 0.4 eV from measured ones on average, and anion vacancies' 0.2 eV."}}, "run_times": {"this_property": ["Our DFT code, r²SCAN DFPT permittivity and Born charges with their ground state (12 atoms, 3×3×3 k-mesh, further k-points of its own for the field's response): 17 s on 16 vCPUs (Intel Xeon).", "Our DFT code, RPA@r²SCAN dielectric matrix at one q-point with its ground state (12 atoms, 3 k-points, 1,495 empty bands, 150 eV screening cutoff): 59 s on 16 vCPUs (Intel Xeon).", "Our DFT code, DD-RSH-CAM single point (12 atoms, 20 k-points): 2.0 min on 16 vCPUs (Intel Xeon).", "Our DFT code, DD-RSH-CAM's screened stand-in single point with band energies (12 atoms, 20 k-points, bands at 1 k-point): 3.1 min on 16 vCPUs (Intel Xeon).", "Our DFT code, r²SCAN single point, 2 runs (12 atoms): 9 s (3×3×3 k-mesh) and 28 s (108 k-points) on 4 vCPUs (Intel Xeon).", "Our DFT code, r²SCAN single point with band energies (12 atoms, 3×3×3 k-mesh, bands at 69 k-points): 14 s on 16 vCPUs (Intel Xeon).", "Our DFT code, r²SCAN single point with band energies, 2 runs (12 atoms): 16 s (3×3×3 k-mesh, bands at 10 k-points) and 23 s (4×4×4 k-mesh, bands at 4 k-points) on 4 vCPUs (Intel Xeon).", "Our DFT code, HSE06 single point with band energies (12 atoms, 20 k-points, bands at 1 k-point): 59 s on 16 vCPUs (Intel Xeon).", "Our DFT code, r²SCAN DFPT Γ-point phonons, permittivity and Born charges with their ground state (12 atoms, 3×3×3 k-mesh, further k-points of its own for the field's response): 19 s on 16 vCPUs (AMD EPYC).", "pydefect, finite-size charge corrections, 23 runs: 2 to 4 s each on 4 vCPUs, summing to 65 s.", "Its runs, timed or not, include those on the perfect crystal, and the semilocal search for the defect's structures."]}}